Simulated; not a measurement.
{"formula": "La2AgGa7", "space_group": "P4mm", "property": "optical response and colour of a metal", "method": {"name": "r²SCAN", "program": "dft", "known_error": "In our tests on 21 metals, its reflectance near 633 nm missed the measured one by 4 percentage points in the median, but by 19 to 28 in copper, TiN and AuAl₂, and in an earlier test by 38 in VN."}, "notes": ["The spectrum is that of independent particles, without local fields or spin–orbit coupling. The free electrons' damping isn't calculated, but taken as 0.1 eV. The transitions between bands are smeared by 0.1 eV, and their lifetimes, which would smooth peaks and dips, are left out.", "A reflectance is a flat surface's at normal incidence, and the colour is that of its mirror reflection in daylight. They and ε are means over polarisations. The film is free-standing and has that mean ε, and the sunlight is AM1.5G. The sphere is far smaller than the wavelength, and a value for a range is a mean over photon energy.", "r²SCAN misplaces the f levels of La, so the transitions from or to them are unreliable.", "The lowest plasmon is taken as the first energy at which ε₁ rises through zero with an ε₂ under 2, or under 5 if that zero is sharp. The strongest peak of energy loss can lie far higher. Over 8 eV ε₁ often grazes zero, so the plasmon can be many eV wide, and another zero could have counted. Its energy hasn't been tested against measurement."], "structure": {"cell": {"a": 4.415, "c": 10.538}, "sites": [["La", "1a", 0, 0, 0], ["La", "1b", 0.5, 0.5, 0.4969], ["Ag", "1a", 0, 0, 0.6242], ["Ga", "1a", 0, 0, 0.3847], ["Ga", "1b", 0.5, 0.5, 0.1209], ["Ga", "1b", 0.5, 0.5, 0.8864], ["Ga", "2c", 0.5, 0, 0.2504], ["Ga", "2c", 0.5, 0, 0.7536]], "relaxed_in": "r²SCAN", "starting_structure": "a guess, made by putting other elements into another crystal's structure, and relaxing or resizing it with learned potentials"}, "values": {"unscreened_plasma_energy_of_free_electrons_eV": 3.39, "least_unscreened_plasma_energy_over_polarisations_eV": 2.2, "polarisation_of_plasmon_and_onset": "across c", "lowest_plasmon_eV": 13.23, "interband_onset_eV": null, "reflectance_percent": {"450 nm": 61, "550 nm": 60, "633 nm": 62, "650 nm": 62}, "permittivity_at_633_nm": {"ε1": -5.0, "ε2": 27}, "interband_ε2": {"0.5 eV": 74, "0.75 eV": 60, "1 eV": 54, "1.25 eV": 38, "1.5 eV": 33, "2 eV": 26, "3 eV": 17, "5 eV": 6.8}, "plasmonic_quality_−ε1/ε2_at_633_nm": 0.19, "colour_CIELAB": {"L*": 82, "a*": 1, "b*": 0, "C*": 1}, "sunlight_absorbed_by_an_opaque_piece_percent": 35, "daylight_through_a_10_nm_film_percent": 17, "width_of_hyperbolic_range_eV": 0.0, "absorption_of_a_small_sphere_in_water_um2_per_um3": {"400 to 700 nm": 12, "700 to 1350 nm": 3.9}, "mean_interband_ε2_from_800_to_2500_nm": 50}, "ground_state": {"method": "r²SCAN", "program": "dft", "energy_above_hull_meV_per_atom": 6, "magnetic_order": "none"}, "notes_on_the_results": {"notes": ["The free electrons' plasma energy is 3.39 eV (3.8 across c and 2.2 along c). The plasmon is given for light polarised across c, where the crystal conducts best. With the transitions between bands, the lowest plasmon lies at 13.23 eV, where that polarisation's ε₁ rises through zero and ε₂, with the free electrons' part, is 0.31.", "For light polarised across c, the ε₂ of the transitions between bands is already over 1 at 0.3 eV, the lowest energy that is looked at, so no onset is given. A clear window, in which it stays under 1 just above the plasmon, is looked for only where the plasmon lies under 5 eV.", "At 633 nm, depending on the polarisation, it reflects 63% across c and 59% along c, a contrast of 5 points by the unrounded values.", "The absorption of a small sphere of it in water has no strong, clear peak between 0.5 and 5 eV, but rises to 73 μm² per μm³ by 5 eV. The sphere's plasmon needs ε₁ near −3.5 and a small ε₂.", "From 0.3 eV, the lowest energy that is looked at, to 1.10 eV, ε₁ is negative for one polarisation and positive for another, and that is the widest of several such stretches. But to count as hyperbolic it has to be larger in size than ε₂ in both, and no such range is 0.05 eV wide. Within that stretch it comes nearest at 0.48 eV, where ε is −96 + 99i across c and 41 + 65i along c.", "The remaining notes are on the crystal's structure and ground state.", "The crystal lies 6 meV per atom above another structure of this formula, one from OQMD in space group P-4m2."]}, "run_times": {"this_property": ["r²SCAN single point with independent-particle optics (10 atoms, 294 k-points, 147-point k-mesh for the optics, 150 bands, k·p interpolation between the k-points): 93 s on 4 vCPUs (AMD EPYC)."]}}